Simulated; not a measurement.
{"formula": "LaIr2SnP", "space_group": "P4/nmm", "property": "orbital make-up of the electronic states", "method": {"name": "r²SCAN, with Löwdin's projections of the states", "program": "our DFT code", "known_error": "In our tests on 61 crystals, our DFT code and VASP agreed within 0.05 eV on a centre and 1 point on a share nine times in ten, but another choice of orbitals often changes a share by 10 to 60% of itself, and typically moves a centre by 0.1 eV, or by 0.3 for an early metal's d and 0.7 for a metal's p."}, "notes": ["Our DFT code projects the states on free atoms' orbitals, made orthogonal by Löwdin's method, and our own script averages over energy, so counts and shares are approximate.", "A shell's centre is the mean energy of the middle 80% of its filled states, over all its element's atoms, and its marks are the means around their 10% and 90% points. Its count includes its share of the bonds, so a formally empty shell has one too.", "Energies are from the Fermi level, and states are counted down to −12 eV, or −17 for La 5d, Sn 5s, Sn 5p and P 3p. A shell may have gaps between its marks, so its centre is a mean and needn't be a level. Weight in a distant band can pull a mark far out, and the centre too.", "Densities of states are of both spins, and are converged to about 5%, except beside narrow peaks and in dips. Those at the Fermi level are averaged over about 0.1 eV, so beside a steep edge they take in its tail.", "The rest of the states lies in shells that aren't named, such as most elements' outer s, or in no orbital, as between the atoms. Most metals' empty p shells aren't projected on, so their neighbours' counts and shares take in part of that weight.", "The d shell of La is wide enough to take in part of the neighbours' states, so its weight in the filled states and at the Fermi level can be too high.", "The f shell of La is empty in the free atom, so its count is mixed in from other states, and its weight in the filled states and at the Fermi level depends much on the projection.", "These states are calculated without spin–orbit coupling, which would split Ir 5d and Sn 5p."], "structure": {"origin_choice": 2, "cell": {"a": 4.403, "c": 10.144}, "sites": [["La", "2c", 0.25, 0.25, 0.275], ["Ir", "2a", 0.75, 0.25, 0], ["Ir", "2c", 0.25, 0.25, 0.593], ["Sn", "2c", 0.25, 0.25, 0.8584], ["P", "2b", 0.75, 0.25, 0.5]], "relaxed_in": "r²SCAN", "starting_structure": "a calculated one from the Open Quantum Materials Database"}, "values": {"filled_shells": {"La 5d": {"electrons_per_atom": 2.2, "centre_eV": -2.86, "lower_mark_eV": -8.4, "upper_mark_eV": -0.5}, "La 4f": {"electrons_per_atom": 0.2, "centre_eV": -1.93, "lower_mark_eV": -5.5, "upper_mark_eV": -0.4}, "Ir 5d": {"electrons_per_atom": 8.1, "centre_eV": -2.84, "lower_mark_eV": -5.5, "upper_mark_eV": -1.1}, "Sn 5s": {"electrons_per_atom": 1.3, "centre_eV": -8.11, "lower_mark_eV": -9.3, "upper_mark_eV": -3.1}, "Sn 5p": {"electrons_per_atom": 2.7, "centre_eV": -3.43, "lower_mark_eV": -5.6, "upper_mark_eV": -0.8}, "P 3p": {"electrons_per_atom": 3.5, "centre_eV": -4.48, "lower_mark_eV": -7.2, "upper_mark_eV": -1.0}}, "states_at_the_fermi_level_per_eV_per_atom": 0.33, "mean_states_per_eV_per_atom_in_ranges_from_the_fermi_level": {"−1.5 to 0 eV": 0.66, "−0.3 to 0 eV": 0.35, "0 to 0.3 eV": 0.31, "0 to 1.5 eV": 0.37}, "shares_at_the_fermi_level_percent": {"Ir 5d": 32, "La 5d": 27, "Sn 5p": 15, "P 3p": 12, "La 4f": 3, "Sn 5s": 2, "the rest": 9}, "states_at_the_fermi_level_per_eV_per_atom_of_its_element": {"La 5d": 0.45, "La 4f": 0.055, "Ir 5d": 0.26, "Sn 5s": 0.026, "Sn 5p": 0.24, "P 3p": 0.2}}, "ground_state": {"method": "r²SCAN", "program": "our DFT code", "energy_above_hull_meV_per_atom": 8, "magnetic_order": "none"}, "notes_on_the_results": {"notes": ["Within 1.5 eV of the Fermi level the density of states, per eV and atom and averaged over about 0.1 eV, is highest (0.90) at −0.90 eV. Within 1.5 eV of the Fermi level it is lowest (0.30) at +0.80 eV."]}, "run_times": {"this_property": ["Our DFT code, r²SCAN single point with density of states (10 atoms, 256 k-points, 1,575-point k-mesh for the density of states): 19 s on 16 vCPUs (AMD EPYC)."]}}